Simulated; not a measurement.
{"formula": "SrAl2O4", "space_group": "P2_1", "property": "point defect", "of": {"defect": "C on O's site", "site": ["O", "2a", 0.4369, 0.8218, 0.2639]}, "method": {"name": "r²SCAN supercell at one k-point, searched from several starting structures in PBEsol, corrected for its size, and set against HSE06's band edges", "program": "VASP 6.6.1, with our DFT code for the band edges and the permittivity, and pydefect 0.10.1 for the correction", "known_error": "Twenty-four acceptors' levels were 0.26 eV from measured ones on average, and mostly too deep; formation energies were 0.5 eV off for Schottky and Frenkel pairs, nearly all in halides, and a like calculation of neutral oxygen vacancies was 0.8 eV off."}, "notes": ["Each charge's spin was chosen in PBEsol, at a k-point that splits degenerate levels, so a higher one may be the true one. Only the nearest neighbours are listed, so longer bonds may be left out.", "The remaining notes are on the crystal's structure and ground state.", "The gap in r²SCAN is typically 20 to 30% too narrow, by our tests."], "caution": "Some of these results are doubtful; see the notes after them.", "values": {"stable_charges": null, "transition_levels": null, "formation_energy_with_fermi_level_at_valence_band_top_eV": null, "formation_energy_with_fermi_level_in_mid_gap_eV": null}, "structure": {"cell": {"a": 5.164, "b": 8.808, "c": 8.445, "beta": 93.5}, "sites": [["Sr", "2a", 0.199, 0, 0.0303], ["Sr", "2a", 0.2516, 0.9929, 0.4898], ["Al", "2a", 0.2, 0.323, 0.32], ["Al", "2a", 0.2222, 0.3247, 0.7082], ["Al", "2a", 0.2713, 0.6547, 0.2], ["Al", "2a", 0.2883, 0.662, 0.8099], ["O", "2a", 0.0623, 0.1985, 0.8287], ["O", "2a", 0.0979, 0.8276, 0.7941], ["O", "2a", 0.1016, 0.5093, 0.7322], ["O", "2a", 0.1181, 0.275, 0.5131], ["O", "2a", 0.3439, 0.5027, 0.3282], ["O", "2a", 0.3541, 0.6064, 0.0082], ["O", "2a", 0.4083, 0.1769, 0.2687], ["O", "2a", 0.4369, 0.8218, 0.2639]], "relaxed_in": "r²SCAN", "starting_structure": "a measured one from the Crystallography Open Database"}, "ground_state": {"method": "r²SCAN", "program": "our DFT code", "energy_above_hull_meV_per_atom": 0, "magnetic_order": "none"}, "notes_on_the_results": {"notes": ["Charges from +4 to −2 were calculated, in a supercell of 56 atoms whose images lie 9.6 Å apart. There, at one mean-value k-point, away from Γ, VASP relaxed 21 defect structures with PBEsol, and then, with r²SCAN, the best at each charge that the defect held. A relaxation stops, often at its first step in the second functional, once it is predicted to gain under 4 meV more in the first or 8 meV in the second, and that gain is counted. One that runs out of steps may have up to 50 meV left. The size correction (after Kumagai and Oba) uses a static permittivity of 7.1 to 10.6 by axis. Of three sites it is on the one that is lowest at a charge of −2, by 0.19 and 0.41 eV in PBEsol. Its other charges were started only there, and on another site its levels may differ. Of the eight sites that O has, only three were calculated.", "The band edges are HSE06's, by our DFT code, 6.0 eV apart. Aligned by the mean electrostatic potential, HSE06's valence-band top lies 0.81 eV below r²SCAN's, and its conduction-band bottom 0.21 eV above r²SCAN's, whose gap is 4.92 eV with the supercell's settings. Unless it is said below, a deep level stays put while those edges move, so its depth changes by that edge's shift.", "The defect's levels aren't settled, since at a charge of +4 the whole cell rearranged. Started from the same rearrangement, the perfect supercell gains nothing that matters in PBEsol, so the rearrangement is the defect's own, and reaches too far for this cell.", "The study goes on without counting those runs of the defect, so none of the numbers below is settled. That leaves no calculated state at a charge of +4, though one there may be stable. It may lie far lower, so any formation energy below may be far too high, and any charge beyond those that were calculated is a guess. As the Fermi level rises through the gap, the defect's charge goes from +3 to +2, then 0, then −1, then −2. (+3/+2) lies 1.71 eV above the valence-band top and 4.24 eV below the conduction-band bottom. (+2/0) lies 2.39 eV above the valence-band top and 3.56 eV below the conduction-band bottom. It takes more than one electron at once (negative U), and there the charge +1 lies 0.24 eV higher. (0/−1) lies 3.94 eV above the valence-band top and 2.02 eV below the conduction-band bottom. (−1/−2) lies 5.24 eV above the valence-band top and 0.71 eV below the conduction-band bottom.", "At a charge of −2, it has 2 Al at 1.85 Å and 2 Sr at 2.51 to 2.59 Å, where O had 2 Al at 1.77 Å and 2 Sr at 2.65 to 2.75 Å. At a charge of −1, with one unpaired electron and 75% of the atoms' spin on one C, it has 2 Al at 1.90 Å and 2 Sr at 2.59 to 2.70 Å, where O had 2 Al at 1.77 Å and 2 Sr at 2.65 to 2.75 Å. At a charge of 0, with two unpaired electrons and 78% of the atoms' spin on one C, it has 2 Al at 1.93 Å and 1 Sr at 2.80 Å, where O had 2 Al at 1.77 Å and 1 Sr at 2.65 Å. At a charge of +2, it has 1 O at 1.30 Å, where O had 2 Al at 1.77 Å (of which 2 Al are now 2.02 Å away), and lies 0.8 Å off the site, and one O atom has moved 1.2 Å towards the defect's site. At a charge of +3, with one unpaired electron and 72% of the atoms' spin on one C and one O, it has 1 O at 1.22 Å, where O had 2 Al at 1.77 Å (of which 2 Al are now 2.15 to 2.18 Å away), and lies 1.0 Å off the site, and one Al atom has moved 1.3 Å off its site.", "Formation energy, not settled: 3.58 eV with the Fermi level in mid-gap (−2.92 eV at the valence-band top and 0.86 eV at the conduction-band bottom), under the conditions of growth that favour the defect most, with chemical potentials, counted from the elements at 0 K, of 0.00 eV for C and −5.42 eV for O, in equilibrium with elemental C, solid Sr₃Al₄O₉ (structure by analogy) and solid Al₄C₃ from the Materials Project. Where the energy is below zero, the defect would form until it had moved the Fermi level.", "At a charge of +2 the defect can capture an electron from the conduction-band bottom, which frees 3.31 eV. Its luminescence isn't settled, since its levels aren't, so these numbers are only for information. The atoms then move, by 4.0 amu^½ Å in mass-weighted distance, and give 1.44 eV to phonons, so the emission peaks at 1.87 eV. Of that relaxation, 0.50 eV is the correction for the cell's size, mostly for the ions' polarisation beyond it. The motion and its forces are only those within the cell. By the forces that set off that motion, the phonons' mean energy is 106 meV, and so the Huang–Rhys factor is 14. That makes the band 0.92 eV wide at half its height in the cold, and 0.93 eV at 300 K. The two states' parabolas cross 0.61 eV up, which is the classical barrier to capture without light. Any error in HSE06's gap passes into these energies. This capture is at the level (+2/+1), 2.64 eV above the valence-band top and 3.31 eV below the conduction-band bottom. That isn't among the levels above, since the state at a charge of +1 misses being stable by 0.24 eV where it comes nearest. In that state, with one unpaired electron and 65% of the atoms' spin on one C, it has 1 O at 1.42 Å and 2 Al at 1.96 Å, where O had 2 Al at 1.77 Å, and lies 0.8 Å off the site, and one O atom has moved 1.1 Å towards the defect's site.", "At a charge of +4 at least one starting structure didn't settle, or rearranged the whole cell, and is left out.", "These further numbers aren't settled. A state at a charge of +4 isn't counted, since the whole cell rearranged. If it is counted, then by r²SCAN's own states, at +4, +3, +2, +1, 0, −1 and −2, (+4/+3) lies 1.65 eV above the valence-band top."]}, "run_times": {"this_property": ["Our DFT code, r²SCAN single point (28 atoms, 24 k-points): 19 s on 4 vCPUs (AMD EPYC).", "Our DFT code, HSE06 single point with band energies (28 atoms, 16 k-points, bands at 1 k-point): 72 s on 16 vCPUs (AMD EPYC).", "Our DFT code, r²SCAN single point with band energies (28 atoms, 54 k-points, bands at 4 k-points): 8 s on 16 vCPUs (AMD EPYC).", "Our DFT code, r²SCAN DFPT Γ-point phonons, permittivity and Born charges with their ground state (28 atoms, 24 k-points, further k-points of its own for the field's response): 69 s on 16 vCPUs (AMD EPYC).", "pydefect, finite-size charge corrections, 26 runs: 2 to 3 s each on 4 vCPUs (AMD EPYC), summing to 69 s.", "Its runs, timed or not, include those on the perfect crystal, and any on an element, but not those behind its hull of competing phases."]}}